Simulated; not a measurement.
{"material": "amorphous B₅₉N₄₁ at 3.317 g/cm³", "family": "covalent amorphous films", "design": {"base": "B", "second": "N", "second_percent": 41, "third": null, "third_percent": 0, "fourth": null, "fourth_percent": 0, "packing": 98}, "nominal_atomic_percent": {"B": 59.0, "N": 41.0}, "method": "One cell of this glass, which learned potentials quenched from the melt and DFT then relaxed. One cell's values scatter about the glass's. Springs hindered gas molecules from forming while it was hot, and where there is Si they also hinder any O from bonding to C or H. The density is an input. So fast a quench leaves far more dangling bonds than a real film has, and the composition may really crystallise or unmix. VASP then calculated the cells in r²SCAN+rVV10 at one k-point, without spin. A cell counts as relaxed if no force is over 0.15 eV/Å. A learned potential proposes how the ions follow a strain or a field, and directions in which it slides are pinned. That can leave one cell's modulus a fifth too high. The moduli are Voigt's averages, an upper bound. Neighbours are counted within 0.4 Å of the sum of their covalent radii but not across four-membered rings, and their means are over the atoms other than hydrogen. The mean bond length averages each kind of bond's median, and leaves out bonds to hydrogen. The formation energy is from the elements' crystals and molecules, whose runs had their own cutoff and k-meshes, with no correction. The electrons' responses are plain r²SCAN's. The spectrum is of independent electrons on a finer mesh, with the empty bands raised by HSE06's shift. The index is at 633 nm, from ε∞ in a finite field, with that spectrum's dispersion. A defect's absorption can pull a cell's index below √ε∞.", "check_against_measurements": {"summary": "Against measurements on deposited films, at their measured densities, this method's mean error, and its root-mean-square error in a change, were: Young's modulus 15% high and 31% (9 cases, and 4 with no value); index 31% high and 76% (10 cases, and 7 with no value); dielectric constant κ 4% low and 23% (13 cases, and 1 with no value). Over amorphous materials of all sorts, they were 1% high and 2% for 50 bond lengths, and 1% high and 13% for 53 coordination numbers. The index did no better than predicting no change. No formation energy or thermal conductivity was compared.", "properties": {"Young's modulus": {"bar": "missed, with an error in a change of 31%, against a bar of 22% and 143% for predicting no change", "least_change_taken_as_resolved": "37%"}, "dielectric constant κ": {"bar": "missed, with an error in a change of 23%, against a bar of 15% and 40% for predicting no change", "least_change_taken_as_resolved": "27%"}, "mean bond length": {"bar": "missed, with an error in a change of 2.7% among films, against a bar of 2% and 22% for predicting no change", "least_change_taken_as_resolved": "4%"}, "mean coordination number": {"bar": "missed, with an error in a change of 13% (15% among films), against a bar of 10% and 69% for predicting no change", "least_change_taken_as_resolved": "17%"}}, "failed": {"refractive index": "an error in a change of 76%, against a bar of 3.5% and 18% for predicting no change"}}, "atoms_in_the_cell": {"B": 59, "N": 41}, "density_g_per_cm3": 3.317, "youngs_modulus_gpa": 711.31, "mean_coordination": 4.22, "mean_bond_length_angstrom": 1.6, "formation_energy_ev_per_atom": -0.6, "pressure_gpa": 24.644, "static_dielectric_constant": 11.251, "refractive_index": 2.721, "bulk_modulus_gpa": 385.161, "shear_modulus_gpa": 298.318, "electronic_dielectric_constant": 7.135, "hse06_gap_between_levels_at_gamma_ev": 1.476, "failures": [], "structure_from_the_learned_potential": {"cubic_cell_side_angstrom": 8.466, "positions_angstrom": {"B": [[2.008, 4.172, 3.985], [2.571, 8.437, 4.59], [4.648, 6.403, 0.69], [5.263, 5.0, 7.035], [7.264, 5.56, 0.967], [1.445, 0.151, 8.15], [3.449, 1.463, 0.417], [7.037, 2.072, 4.829], [2.14, 1.912, 6.753], [7.667, 3.745, 0.898], [6.843, 1.321, 6.525], [0.273, 7.966, 1.054], [3.452, 2.36, 4.87], [1.03, 1.924, 3.771], [6.151, 7.264, 8.125], [5.937, 3.283, 5.119], [0.171, 6.353, 0.304], [0.754, 1.688, 5.915], [7.306, 1.005, 2.449], [4.653, 2.89, 2.977], [1.84, 5.568, 7.66], [3.78, 4.982, 2.402], [3.801, 8.147, 7.29], [6.787, 7.034, 2.415], [1.416, 6.032, 5.801], [4.555, 0.345, 1.043], [7.626, 1.429, 8.057], [5.736, 2.171, 0.61], [2.67, 6.57, 3.868], [2.285, 3.99, 6.71], [0.538, 7.877, 3.397], [5.142, 1.297, 2.855], [4.269, 3.928, 0.753], [4.616, 2.545, 6.987], [0.908, 3.448, 7.562], [0.162, 4.06, 5.412], [4.016, 7.283, 3.032], [0.931, 2.022, 1.229], [2.152, 6.622, 1.59], [3.353, 5.313, 7.296], [0.017, 0.244, 5.892], [8.078, 3.43, 2.616], [0.244, 5.518, 3.231], [6.712, 8.137, 4.259], [4.719, 0.278, 5.711], [3.512, 6.856, 6.26], [7.679, 5.386, 7.609], [6.647, 7.002, 6.221], [8.083, 6.471, 5.43], [6.705, 4.355, 2.323], [0.447, 6.496, 7.014], [7.363, 8.302, 7.293], [4.321, 4.826, 4.655], [5.467, 6.879, 3.847], [2.497, 0.47, 2.203], [6.654, 4.632, 4.357], [3.035, 2.763, 2.448], [6.983, 3.048, 7.117], [1.548, 4.344, 1.382]], "N": [[2.717, 0.789, 7.652], [3.682, 6.351, 1.827], [5.668, 3.589, 6.614], [4.679, 7.745, 8.398], [8.161, 7.814, 4.665], [1.596, 0.465, 3.561], [1.318, 6.601, 3.086], [6.342, 5.958, 7.216], [0.029, 2.029, 2.508], [3.239, 2.806, 6.339], [5.173, 4.077, 2.08], [8.112, 4.02, 6.881], [1.588, 4.553, 5.423], [5.707, 7.694, 5.24], [4.606, 3.281, 4.45], [7.922, 8.103, 2.283], [2.417, 1.776, 1.525], [0.706, 3.393, 0.579], [4.424, 5.108, 8.325], [4.179, 5.513, 6.065], [5.944, 1.136, 1.522], [3.164, 5.117, 3.756], [7.986, 5.179, 4.612], [4.437, 2.598, 0.054], [0.08, 2.548, 4.9], [5.561, 5.471, 4.192], [3.633, 0.83, 4.917], [0.37, 0.991, 0.328], [0.883, 4.28, 2.827], [6.952, 2.722, 0.122], [2.336, 2.732, 3.84], [0.462, 7.962, 7.117], [6.159, 6.591, 1.027], [1.473, 5.658, 0.666], [1.838, 7.969, 1.154], [7.484, 5.721, 2.436], [2.982, 4.014, 1.588], [2.406, 7.062, 5.291], [5.286, 1.217, 6.634], [4.015, 0.189, 2.455], [6.52, 1.05, 3.752]]}}, "structure_relaxed_by_dft": {"cubic_cell_side_angstrom": 8.466, "positions_angstrom": {"B": [[2.024, 4.188, 3.985], [2.57, 8.337, 4.519], [4.645, 6.414, 0.718], [5.213, 5.042, 7.093], [7.23, 5.523, 0.91], [1.476, 0.131, 8.193], [3.484, 1.463, 0.428], [7.1, 2.152, 4.886], [2.431, 1.481, 6.416], [7.638, 3.749, 0.902], [6.833, 1.234, 6.553], [0.249, 7.985, 1.072], [3.404, 2.415, 4.885], [1.029, 1.934, 3.796], [6.171, 7.336, 8.114], [5.832, 3.246, 5.179], [0.12, 6.374, 0.328], [0.743, 1.747, 6.147], [7.339, 1.026, 2.468], [4.666, 2.892, 2.955], [1.833, 5.688, 7.676], [3.784, 5.008, 2.401], [3.75, 8.035, 7.379], [6.772, 7.051, 2.41], [1.4, 5.998, 5.807], [4.574, 0.356, 1.085], [7.951, 1.677, 7.828], [5.803, 2.141, 0.569], [2.669, 6.563, 3.906], [2.194, 3.88, 6.733], [0.534, 7.888, 3.415], [5.212, 1.358, 2.84], [4.269, 3.937, 0.786], [4.59, 2.563, 7.021], [0.769, 3.326, 7.511], [0.19, 4.058, 5.395], [4.051, 7.302, 3.055], [0.93, 2.045, 1.245], [2.144, 6.649, 1.615], [3.296, 5.238, 7.342], [8.451, 0.26, 5.937], [8.068, 3.447, 2.654], [0.307, 5.537, 3.187], [6.738, 8.228, 4.344], [4.719, 0.305, 5.725], [3.42, 6.783, 6.321], [7.653, 5.474, 7.514], [6.361, 6.431, 5.695], [8.007, 6.421, 5.349], [6.69, 4.389, 2.218], [0.39, 6.494, 6.95], [7.408, 8.384, 7.43], [4.342, 4.837, 4.722], [5.509, 6.915, 3.789], [2.498, 0.507, 2.215], [6.846, 4.54, 4.03], [3.072, 2.792, 2.449], [6.93, 3.181, 7.088], [1.549, 4.358, 1.339]], "N": [[2.766, 0.684, 7.654], [3.663, 6.38, 1.848], [5.618, 3.649, 6.62], [4.677, 7.745, 8.434], [8.164, 7.829, 4.707], [1.589, 0.478, 3.575], [1.345, 6.616, 3.09], [6.28, 6.042, 7.144], [0.039, 2.048, 2.54], [3.209, 2.779, 6.388], [5.168, 4.138, 2.104], [8.049, 4.114, 6.844], [1.597, 4.549, 5.436], [5.655, 7.716, 5.168], [4.585, 3.26, 4.461], [7.92, 8.118, 2.316], [2.423, 1.799, 1.52], [0.675, 3.414, 0.565], [4.392, 5.121, 8.354], [4.101, 5.464, 6.106], [6.019, 1.131, 1.508], [3.216, 5.137, 3.783], [8.081, 5.145, 4.527], [4.475, 2.608, 0.077], [0.122, 2.544, 4.955], [5.733, 5.467, 4.458], [3.462, 0.831, 5.124], [0.388, 0.974, 0.344], [0.907, 4.296, 2.779], [6.987, 2.73, 0.038], [2.331, 2.752, 3.846], [0.429, 7.949, 7.123], [6.149, 6.591, 1.005], [1.447, 5.711, 0.654], [1.832, 7.991, 1.188], [7.523, 5.762, 2.405], [2.974, 4.04, 1.582], [2.339, 7.024, 5.318], [5.291, 1.238, 6.616], [4.038, 0.223, 2.511], [6.551, 1.124, 3.797]]}}, "run_times": ["melt and quenches on learned NEPs in LAMMPS, and an anneal on PET-MAD-S 1.6, 6 runs (100 atoms): 5,653 to 6,043 s each on 4 vCPUs (AMD EPYC).", "r²SCAN+rVV10 relaxation in VASP, 5 runs (100 atoms): 535 to 827 s each on 16 vCPUs (AMD EPYC, Intel Xeon).", "r²SCAN response to a field in VASP, 3 runs (100 atoms): 504 to 991 s each on 16 vCPUs (AMD EPYC).", "r²SCAN+rVV10 force constants in VASP, with no result: 211 s on 16 vCPUs (Intel Xeon).", "r²SCAN+rVV10 elastic constants in VASP, 5 runs (100 atoms): 571 to 1,517 s each on 16 vCPUs (AMD EPYC, Intel Xeon).", "HSE06 levels in VASP, 4 runs (100 atoms): 44 to 72 s each on 16 vCPUs (AMD EPYC, Intel Xeon).", "r²SCAN optical spectrum in VASP, 4 runs (100 atoms): 119 to 255 s each on 16 vCPUs (AMD EPYC, Intel Xeon).", "r²SCAN response to a field in VASP, with no result: 1,116 s on 16 vCPUs (Intel Xeon).", "r²SCAN+rVV10 force constants in VASP, 2 runs (100 atoms): 379 to 518 s each on 16 vCPUs (AMD EPYC, Intel Xeon)."]}